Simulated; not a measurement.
{"formula": "InSb", "space_group": "F-43m", "property": "relaxed structure and ground state", "method": {"name": "PBEsol", "program": "dft", "in_general": "The crystal is relaxed with density functional theory in a plane-wave PAW code, using PBEsol, a GGA functional, with spin. DFT starts from a learned potential's guess (PET-MAD or PET-OMat) where that lies near the starting structure, and from the starting structure too where the guess goes far. A few collinear magnetic orders are tried wherever a moment survives, and the relaxation keeps the starting symmetry unless such an order lowers it. All this is at 0 K, for perfectly ordered crystals, without zero-point energy, spin–orbit coupling, a Hubbard U or long-range dispersion forces."}, "structure": {"cell": {"a": 6.519}, "sites": [["In", "4a", 0, 0, 0], ["Sb", "4c", 0.25, 0.25, 0.25]], "relaxed_in": "PBEsol", "starting_structure": "a measured one from the Crystallography Open Database", "before_relaxation": {"space_group": "F-43m", "cell": {"a": 6.487}, "sites": [["In", "4a", 0, 0, 0], ["Sb", "4c", 0.25, 0.25, 0.25]]}}, "values": {"volume_Å3_per_atom": 34.62, "density_g_per_cm3": 5.67, "formation_energy_eV_per_atom": -0.078, "band_gap_eV": 0.0, "magnetic_order": "none"}, "measured": ["Measured at an unlisted temperature: a = 6.478 Å (Wyckoff, Crystal Structures, volume 1, 1963; COD 9008853). The relaxed volume is 1.9% larger.", "The calculation began from the structure of COD 1538815 (Kolm et al., Physical Review 108, 965, 1957)."], "notes_on_the_results": {"notes": ["Relaxed InSb: space group F-43m, 2 atoms in the primitive cell, 34.62 Å³ per atom, 5.67 g/cm³", "Neighbours: In has 4 Sb at 2.82 Å [tetrahedron]. Sb has 4 In at 2.82 Å [tetrahedron].", "Formation energy: −0.078 eV per atom, from tetragonal In (space group I4/mmm) and rhombohedral Sb (space group R-3m).", "Magnetism: no moments survive from a start with parallel spins.", "Band gap (PBEsol): none, or under 0.05 eV, as the valence and conduction bands touch or nearly do. The density of states at the Fermi level, averaged over about 0.1 eV, is under 0.02 per eV per atom."]}, "run_times": {"this_calculation": ["PBEsol single point, 3 runs (2 atoms): from 1 s (9×9×9 k-mesh, light settings) to 2 s (9×9×9 k-mesh, spin-polarised, light settings) on 4 vCPUs (Intel Xeon), summing to 5 s.", "PBEsol relaxation, 2 runs (2 atoms, 4 steps): 10 s (11×11×11 k-mesh) and 20 s (15×15×15 k-mesh) on 4 vCPUs (Intel Xeon).", "PBEsol single point with band energies, 3 runs (2 atoms, 9×9×9 k-mesh): from 1 s (bands at 2 k-points) to 7 s (bands at 332 k-points) on 4 vCPUs (Intel Xeon), summing to 11 s.", "Together these used 3.1 vCPU-minutes."]}}